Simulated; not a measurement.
{"formula": "W2MoS6", "space_group": "P-6m2", "property": "infrared spectrum", "method": {"name": "r²SCAN+rVV10, from the harmonic vibrations at Γ and the Born charges, with the response to a field in r²SCAN", "program": "dft", "known_error": "In our tests of r²SCAN on 200 measured infrared and Raman lines of 41 crystals, half of the frequencies were within 1.6% and nine in ten within 7%, soft ones worst, but no intensity was compared with a measurement."}, "notes": ["By symmetry, the optical modes are 4A1′ + 4E″, seen in Raman spectra alone; 4A2″, seen in infrared spectra alone; and 4E′, seen in both Raman and infrared spectra.", "Only a few kinds of bond are examined in naming a mode's motion, so it may also stretch others.", "The lines are at their harmonic, transverse frequencies. Stability away from Γ wasn't calculated. Intensities are areas, averaged over directions and for a mole of the formula as it's written. A relative one has the largest as 100, and is null where symmetry forbids the line. Brackets give the direction of the field that is absorbed. Only the main shares of the kinetic energy are given.", "The values leave out spin–orbit coupling."], "caution": "Some of these results are doubtful; see the notes after them.", "structure": {"cell": {"a": 3.17, "c": 19.293}, "sites": [["W", "2g", 0, 0, 0.3231], ["Mo", "1c", "1/3", "2/3", 0], ["S", "2g", 0, 0, 0.0807], ["S", "2h", "1/3", "2/3", 0.2421], ["S", "2h", "1/3", "2/3", 0.404]], "relaxed_in": "r²SCAN+rVV10", "starting_structure": "a calculated one from the Alexandria database"}, "values": {"infrared_active_lines": 8, "strongest_line_cm-1": 385, "its_intensity_km_per_mol": 38.8, "total_intensity_km_per_mol": 59.1, "highest_polar_longitudinal_frequency_cm-1": 473, "lines": [{"frequency_cm-1": 4, "symmetry": "E″", "relative_intensity": null, "raman_active": true, "kinetic_energy": "W 74%, S 26%"}, {"frequency_cm-1": 25, "symmetry": "E′ (⊥ c)", "relative_intensity": 0, "raman_active": true, "kinetic_energy": "Mo 45%, S 36%, W 18%"}, {"frequency_cm-1": 33, "symmetry": "A1′", "relative_intensity": null, "raman_active": true, "kinetic_energy": "W 75%, S 25%"}, {"frequency_cm-1": 44, "symmetry": "A2″ (∥ c)", "relative_intensity": 0, "raman_active": false, "kinetic_energy": "Mo 46%, S 36%, W 18%"}, {"frequency_cm-1": 286, "symmetry": "E″", "relative_intensity": null, "raman_active": true, "kinetic_energy": "S 100%", "motion": "stretches Mo–S"}, {"frequency_cm-1": 296, "symmetry": "E″", "relative_intensity": null, "raman_active": true, "kinetic_energy": "S 100%", "motion": "stretches W–S"}, {"frequency_cm-1": 297, "symmetry": "E′ (⊥ c)", "relative_intensity": 0, "raman_active": true, "kinetic_energy": "S 100%", "motion": "stretches W–S"}, {"frequency_cm-1": 356, "symmetry": "E″", "relative_intensity": null, "raman_active": true, "kinetic_energy": "S 74%, W 26%", "motion": "stretches W–S"}, {"frequency_cm-1": 356, "symmetry": "E′ (⊥ c)", "relative_intensity": 34, "raman_active": true, "kinetic_energy": "S 74%, W 26%", "motion": "stretches W–S"}, {"frequency_cm-1": 385, "symmetry": "E′ (⊥ c)", "relative_intensity": 100, "raman_active": true, "kinetic_energy": "S 60%, Mo 40%", "motion": "stretches Mo–S"}, {"frequency_cm-1": 412, "symmetry": "A1′", "relative_intensity": null, "raman_active": true, "kinetic_energy": "S 100%", "motion": "stretches Mo–S"}, {"frequency_cm-1": 422, "symmetry": "A2″ (∥ c)", "relative_intensity": 0, "raman_active": false, "kinetic_energy": "S 100%", "motion": "stretches W–S"}, {"frequency_cm-1": 425, "symmetry": "A1′", "relative_intensity": null, "raman_active": true, "kinetic_energy": "S 100%", "motion": "stretches W–S"}, {"frequency_cm-1": 439, "symmetry": "A2″ (∥ c)", "relative_intensity": 7, "raman_active": false, "kinetic_energy": "S 74%, W 25%", "motion": "stretches W–S"}, {"frequency_cm-1": 441, "symmetry": "A1′", "relative_intensity": null, "raman_active": true, "kinetic_energy": "S 75%, W 25%", "motion": "stretches W–S"}, {"frequency_cm-1": 473, "symmetry": "A2″ (∥ c)", "relative_intensity": 11, "raman_active": false, "kinetic_energy": "S 61%, Mo 39%", "motion": "stretches Mo–S"}]}, "ground_state": {"method": "r²SCAN+rVV10", "program": "dft", "energy_above_hull_meV_per_atom": 8, "magnetic_order": "none"}, "notes_on_the_results": {"notes": ["The Born charges, as means over directions and each element's atoms, are −0.35 for W, −0.72 for Mo and 0.24 for S.", "The lowest vibration at Γ, at 4 cm⁻¹, is too near zero to tell whether the crystal would distort.", "In this method a strain lowers the structure's energy, so it is mechanically unstable, and these values are for it undistorted.", "The remaining notes are on the crystal's structure and ground state.", "The crystal's relaxation moved far from the starting structure.", "At its size, the gap in r²SCAN+rVV10 is typically 20 to 40% too narrow, by our tests, and can be under half the real one."]}, "run_times": {"this_property": ["r²SCAN+rVV10 finite-difference Γ-point phonons with their ground state (9 atoms, 162 k-points): 18 s on 16 vCPUs (AMD EPYC).", "r²SCAN DFPT permittivity and Born charges with their ground state (9 atoms, 162 k-points, further k-points of its own for the field's response): 40 s on 16 vCPUs (Intel Xeon).", "Together these used 15 vCPU-minutes."]}}